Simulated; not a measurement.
{"formula": "Ag2CO3", "space_group": "P2_1/m", "property": "core-level binding energy in X-ray photoemission", "of": {"line": "C 1s"}, "method": {"name": "HSE06 without the valence electrons' spin–orbit coupling, with a core electron taken out of one atom in a supercell of 72 atoms, and the valence electrons relaxed (ΔSCF)", "program": "dft", "known_error": "In our tests without moments, this calculation in HSE06 missed 25 measured lines of B to Ti by 0.45 eV on average, mostly on the low side."}, "notes": ["The hole leaves the supercell charged. The DFT code adds 0.51 eV for its periodic images, with the electrons' permittivity of 3.8 to 4.5 that it gives in r²SCAN.", "Counted from the valence band's top, an energy tells as much of that top as of the atom's charge, and a spectrum that is counted from the Fermi level would lie higher.", "The energies are the calculation's own, with no measured line to set their scale. In the supercell, the DFT code's search for a lower state of the electrons was off. Satellites, vibrations and surfaces are left out.", "The remaining notes are on the crystal's structure and ground state.", "r²SCAN puts Cu's and Ag's filled d levels too high, so such a compound's gap is typically 0.8 to 1.5 eV too narrow, and can close."], "values": {"binding_energy_from_the_valence_band_top_eV": 287.39, "counted_from": "the valence band's top"}, "structure": {"cell": {"a": 3.181, "b": 9.642, "c": 4.904, "beta": 93.62}, "sites": [["Ag", "4f", 0.236, 0.0716, 0.2007], ["C", "2e", 0.797, 0.25, 0.7148], ["O", "2e", 0.9738, 0.25, 0.9603], ["O", "4f", 0.2906, 0.6348, 0.4068]], "relaxed_in": "r²SCAN", "starting_structure": "a measured one from the Crystallography Open Database"}, "ground_state": {"method": "r²SCAN", "program": "dft", "energy_above_hull_meV_per_atom": 0, "magnetic_order": "none"}, "notes_on_the_results": {"notes": ["The same calculation in plain r²SCAN gives 288.35 eV. Part of that difference is the core's own, and alike in all of the element's crystals."]}, "run_times": {"this_property": ["HSE06 single point (12 atoms, 56 k-points): 27 s on 16 vCPUs (AMD EPYC).", "r²SCAN DFPT permittivity and Born charges with their ground state (12 atoms, 210 k-points, 480-point k-mesh for the field's response in a reduced basis): 2.5 min on 16 vCPUs (AMD EPYC).", "pydefect, image-charge correction: 2 s on 4 vCPUs (AMD EPYC).", "HSE06 ΔSCF core-level binding energy from a ground state and a spin-polarised core-hole run (72 atoms, 12 k-points): 25 min on 32 vCPUs (AMD EPYC).", "r²SCAN single point (12 atoms, 72 k-points): 12 s on 4 vCPUs (Intel Xeon).", "r²SCAN ΔSCF core-level binding energy from a ground state and a spin-polarised core-hole run (72 atoms, 12 k-points): 74 s on 16 vCPUs (AMD EPYC).", "Together these used 15 vCPU-hours."]}}